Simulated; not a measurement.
{"formula": "MgNi6In6", "space_group": "Immm", "property": "magnetic ground state among collinear orders", "method": {"name": "r²SCAN", "program": "dft", "known_error": "On metals of V to Ni other than oxides and halides in our tests, it told rightly whether a magnet has a net moment or is an antiferromagnet in 82 of 96, made strong magnets' net moments 14% too large on average, and gave moments to 13 of 22 that have no magnetic order. Its competing phases and elements may have used any of our builds. Put on one zero, their energies agreed within 0.13 meV per atom in nine of ten, but about one magnetic run in fifty ended in another state."}, "notes": ["The moments are spins alone, and a site's is that within a sphere whose radius is about 0.4 of its atom's shortest bond.", "A label such as Ni1 counts that element's sites, in the structure's order.", "The polarisation is averaged over about 0.1 eV.", "Moments that are too large can reverse the polarisation's sign, as they do in iron.", "In our tests r²SCAN made most magnetic metals' net moments too large, a few by over half. A weak moment can be several times too large, and even a large one may not be real."], "caution": "Some of these results are doubtful; see the notes after them.", "structure": {"cell": {"a": 5.236, "b": 8.795, "c": 9.056}, "sites": [["Mg", "2a", 0, 0, 0], ["Ni", "4h", 0, 0.2552, 0.5], ["Ni", "8k", 0.25, 0.25, 0.25], ["In", "4g", 0, 0.3185, 0], ["In", "4i", 0, 0, 0.337], ["In", "4j", 0.5, 0, 0.1713]], "relaxed_in": "r²SCAN", "starting_structure": "a calculated one from the Alexandria database"}, "values": {"magnetic_order": "ferromagnetic", "kind_of_order_is_decided_in_this_method": false, "net_moment_μB_per_formula_unit": 0.88, "magnetisation_T": 0.049, "site_moments_μB": {"Ni1": 0.17, "Ni2": 0.17}, "spin_polarisation_at_fermi_level_percent": 18, "list_of_orders": [{"order": "parallel spins", "energy_meV_per_magnetic_atom": 0}, {"order": "no moments", "energy_meV_per_magnetic_atom": 4.4}]}, "ground_state": {"method": "r²SCAN", "program": "dft", "energy_above_hull_meV_per_atom": 66}, "notes_on_the_results": {"notes": ["By their coarse meshes of k-points, the list's energies can be several meV off.", "The magnetic order is undecided, since the lowest states are too close to rank with confidence. One of them has no moments, and the values are for another. DFT often gives a metal weak moments that the real one lacks, so this one's may not be real.", "This is the lowest state found from 19 collinear starts. The list's distances and energies, per Ni, are from rougher runs with fewer k-points, on the structure relaxed from parallel spins. With the two compared states relaxed and with the full k-points, the best other state lies 3.6 meV per Ni higher."]}}